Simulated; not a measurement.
{"formula": "LaTaO4", "space_group": "Cmc2_1", "property": "a calculation that gave no result", "of": {"calculation": "band gap's change with temperature"}, "method": {"name": "the non-adiabatic theory of Allen, Heine and Cardona, with r²SCAN's electrons and harmonic phonons from displaced atoms in a supercell", "program": "VASP 6.6.1, and our DFT code for the ground state and the response to a field"}, "notes": ["The remaining notes are on the crystal's structure and ground state.", "In a wide-gap oxide of Ti, V, Nb, Ta, Mo or W, the gap in r²SCAN is typically 0 to 15% below the measured edge of absorption, by our tests."], "structure": {"cell": {"a": 3.952, "b": 14.707, "c": 5.649}, "sites": [["La", "4a", 0, 0.1712, 0], ["Ta", "4a", 0, 0.4148, 0.0473], ["O", "4a", 0, 0.0865, 0.5801], ["O", "4a", 0, 0.301, 0.2536], ["O", "4a", 0, 0.3367, 0.7804], ["O", "4a", 0, 0.4692, 0.3901]], "relaxed_in": "r²SCAN", "starting_structure": "a measured one from the Crystallography Open Database"}, "ground_state": {"method": "r²SCAN", "program": "our DFT code", "energy_above_hull_meV_per_atom": 0, "magnetic_order": "none"}, "notes_on_the_results": {"notes": ["In VASP's runs for the vibrations, its electrons didn't reach self-consistency within our tolerance and number of steps."]}, "run_times": {"this_calculation": ["Our DFT code, r²SCAN single point, 8 runs (12 atoms): from 10 s (48 k-points) to 20 s (240 k-points) on 4 vCPUs (AMD EPYC), summing to 2.4 min.", "Our DFT code, r²SCAN DFPT permittivity and Born charges with their ground state (12 atoms, 48 k-points, further k-points of its own for the field's response): 29 s on 4 vCPUs (Intel Xeon 6975P-C).", "The learned potential PET-MAD, relaxation, and quasi-harmonic phonons in supercells (12-atom unit cell): 5.0 min on 4 vCPUs (AMD EPYC).", "Our DFT code, r²SCAN single point with band energies, 7 runs (12 atoms, 48 k-points): from 16 s (bands at 66 k-points) to 20 s (bands at 65 k-points) on 4 vCPUs (AMD EPYC), summing to 2.2 min.", "The learned potential PET-OMat, relaxation, and quasi-harmonic phonons in supercells (12-atom unit cell): 2.2 min on 4 vCPUs (AMD EPYC)."]}}